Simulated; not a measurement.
{"formula": "K2PbPaS4", "space_group": "P2/m", "property": "refractive index and optical absorption", "method": {"name": "r²SCAN+rVV10 by independent particles, moved to HSE06's gap, without excitons, local fields, phonons or spin–orbit coupling", "program": "dft", "known_error": "We have no test on magnets, and in our tests on 54 other crystals with direct gaps over 1.2 eV, it missed the refractive index measured below the gap by 3% on average."}, "notes": ["Spin–orbit coupling, which is left out, splits a partly filled f shell, and may change the gap and this spectrum markedly.", "The onsets share the error of HSE06's gap. We have no test on such magnets, and in our tests on four magnetic dioxides of actinides HSE06 missed the measured gap by 0.3 eV on average.", "The remaining notes are on the crystal's structure and ground state.", "Few compounds of Pa have been made, so a missing competing phase is likelier than usual.", "A partly filled 5f shell has several states in r²SCAN, and a calculation can end in one that is up to 0.1 eV per atom above the lowest, with another gap and another ranking of the magnetic orders.", "r²SCAN puts the filled 5f levels of protactinium too high and the empty ones too low, so the real gap may be much wider than r²SCAN's.", "With spin–orbit coupling a gap in r²SCAN+rVV10 is usually too narrow, so it needn't be nearer the real one than the gap without.", "r²SCAN+rVV10 can choose the wrong magnetic order, or give one to a crystal that really has none."], "caution": "Some of these results are doubtful; see the notes after them.", "structure": {"cell": {"a": 7.324, "b": 4.182, "c": 7.59, "beta": 108.15}, "sites": [["K", "1a", 0, 0, 0], ["K", "1e", 0.5, 0.5, 0], ["Pb", "1f", 0, 0.5, 0.5], ["Pa", "1g", 0.5, 0, 0.5], ["S", "2m", 0.2629, 0, 0.712], ["S", "2n", 0.2816, 0.5, 0.2923]], "relaxed_in": "r²SCAN+rVV10", "starting_structure": "a calculated one from the Alexandria database"}, "values": {"refractive_index_at_long_wavelengths": 2.22, "electronic_permittivity": 4.94, "refractive_index_at_589_nm": 2.33, "refractive_index_at_589_nm_by_polarisation": {"nearly perpendicular to the ab plane": 2.19, "along b": 2.36, "at 4° from a": 2.42}, "birefringence_at_long_wavelengths": 0.191, "birefringence_at_589_nm": 0.229, "abbe_number": null, "onset_of_direct_absorption_at_1_per_μm_eV": 2.69, "onset_above_band_gap_eV": 0.55, "onset_of_direct_absorption_at_10_per_μm_eV": 4.68, "direct_absorption_at_589_nm_per_μm": 0, "efficiency_of_an_ideal_solar_cell_0.5_μm_thick_by_direct_absorption_percent": 9.0}, "ground_state": {"method": "r²SCAN+rVV10", "program": "dft", "energy_above_hull_meV_per_atom": 9, "magnetic_order": "antiferromagnetic"}, "notes_on_the_results": {"notes": ["Every transition is moved up by 1.47 eV, which makes the least direct gap 2.14 eV, as in HSE06. That is also its band gap.", "The transition across r²SCAN+rVV10's least direct gap is forbidden or nearly so: its Kane energy 2|p|²/m is under 0.01 eV. The first transition at that point whose mean Kane energy is 1 eV or more lies 2.77 eV higher.", "Direct absorption that is under 1 per μm, but can still matter in a thick piece, begins at the least direct gap of 2.14 eV.", "Some polarisation reaches 1 per μm at 2.28 eV, and each has done so by 2.77 eV. But they don't all reach it at once until 3.01 eV.", "Up to 9 eV, the mean ε₂, smoothed by 0.1 eV, has peaks of 9.5 at 5.7 eV and 10 at 6.8 eV.", "The mean index rises by 0.0744 from 656 to 486 nm, for an Abbe number of 17.8, which doesn't count, since the crystal absorbs at or near those wavelengths.", "Sunlight (AM1.5G) offers 11.8 mA/cm² above the band gap of 2.14 eV, of which a film 500 nm thick on a mirror, with no reflection at its front, absorbs 5.4. With only the radiative loss of a perfect absorber with that gap, a film's efficiency would be 9.0%. That is as uncertain as the absorption near the edge.", "The shift exceeds the gap that it corrects, so the strength of the absorption near the edge is uncertain. Where that absorption is strong, the index is uncertain too, even at long wavelengths. In a magnet one shift for all transitions is crude, and those within an ion's own shell, which colour many such crystals, are missing. With Pb and Pa, spin–orbit coupling could lower the edge by anything from almost nothing to about 1.2 eV, and no value from this spectrum is corrected for that. If p, d or f levels of Pb and Pa form a band edge, spin–orbit coupling mixes them, which can brighten a weak or forbidden transition, though not one that parity forbids, and can shrink the spread between polarisations. r²SCAN+rVV10 misplaces the f levels of Pa, so the transitions from or to them are unreliable.", "The remaining notes are on the crystal's structure and ground state.", "The ground state's moments on protactinium are the spins alone, without the orbital moments that spin–orbit coupling brings. The real moments on protactinium, and their order, may be quite different, or they may vanish.", "Against the structure on which the magnetic orders were first compared, the lowest one's relaxation strains the crystal by up to 1.4%.", "The ground state's band edges weren't searched for again with spin–orbit coupling, so its gap with that may be too wide."]}, "run_times": {"this_property": ["HSE06 single point with band energies, 2 runs (32 atoms, 10 k-points, bands at 7 k-points, spin-polarised): 22 to 25 min each on 32 vCPUs (Intel Xeon).", "PBEsol+U single point, 2 runs (32 atoms, 4 k-points, spin-polarised): 58 s to 5.0 min each on 4 vCPUs (Intel Xeon).", "PBEsol+U single point (32 atoms, 4 k-points, spin-polarised): 3.1 min on 16 vCPUs (Intel Xeon).", "PBEsol+U search for the lowest filling of the orbitals (32 atoms, 4 k-points, spin-polarised, light settings): 6.0 min on 4 vCPUs (Intel Xeon).", "r²SCAN+rVV10 single point with independent-particle optics, 2 runs (32 atoms, 48 k-points, spin-polarised): 3.0 min (1 k-point for the optics, 97 empty bands) and 1.8 h (205 empty bands, k·p interpolation between the k-points) on 16 vCPUs (Intel Xeon).", "Together these used 57 vCPU-hours."]}}